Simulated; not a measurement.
{"formula": "Ba3CoNb2O9", "space_group": "P-3m1", "property": "infrared spectrum", "method": {"name": "r²SCAN+U (U = 2.3 eV on Co), from the harmonic vibrations at Γ and the Born charges, with those charges from Berry phases, and with the electronic permittivity in HSE06", "program": "dft", "known_error": "In our tests of r²SCAN on 200 measured infrared and Raman lines of 41 crystals, half of the frequencies were within 1.6% and nine in ten within 7%, soft ones worst, but no intensity was compared with a measurement; none of those tests was on a magnet."}, "notes": ["By symmetry, the optical modes are 4A1g + 5Eg, seen in Raman spectra alone; 7A2u + 9Eu, seen in infrared spectra alone; and 2A1u + A2g, seen in neither.", "The magnetic order has less symmetry than the atoms, and the modes are averaged over its domains, so any splitting that it causes is left out.", "The lines are at their harmonic, transverse frequencies. Stability away from Γ wasn't calculated. Intensities are areas, averaged over directions and for a mole of the formula as it's written. A relative one has the largest as 100, and is null where symmetry forbids the line. Brackets give the direction of the field that is absorbed. Only the main shares of the kinetic energy are given. A line with no motion named may still stretch bonds.", "The remaining notes are on the crystal's structure and ground state.", "In our tests on oxides, the gap in r²SCAN with a U missed measured ones by 0.5 eV on average, and was about as often too wide as too narrow.", "r²SCAN+U can choose the wrong magnetic order, or give one to a crystal that really has none."], "caution": "Some of these results are doubtful; see the notes after them.", "structure": {"cell": {"a": 5.784, "c": 7.114}, "sites": [["Ba", "1a", 0, 0, 0], ["Ba", "2d", "1/3", "2/3", 0.3357], ["Co", "1b", 0, 0, 0.5], ["Nb", "2d", "1/3", "2/3", 0.8227], ["O", "3e", 0.5, 0, 0], ["O", "6i", 0.1722, 0.8278, 0.6753]], "relaxed_in": "r²SCAN+U (U = 2.3 eV on Co)", "starting_structure": "a calculated one from the Materials Project"}, "values": {"infrared_active_lines": 16, "strongest_line_cm-1": 197, "its_intensity_km_per_mol": 5715, "total_intensity_km_per_mol": 19301, "highest_polar_longitudinal_frequency_cm-1": 787, "lines": [{"frequency_cm-1": 97, "symmetry": "A2u (∥ c)", "relative_intensity": 1, "raman_active": false, "kinetic_energy": "Ba 93%"}, {"frequency_cm-1": 99, "symmetry": "Eg", "relative_intensity": null, "raman_active": true, "kinetic_energy": "Ba 93%"}, {"frequency_cm-1": 102, "symmetry": "A1g", "relative_intensity": null, "raman_active": true, "kinetic_energy": "Ba 94%"}, {"frequency_cm-1": 110, "symmetry": "Eu (⊥ c)", "relative_intensity": 0, "raman_active": false, "kinetic_energy": "Ba 95%"}, {"frequency_cm-1": 136, "symmetry": "Eu (⊥ c)", "relative_intensity": 27, "raman_active": false, "kinetic_energy": "Ba 48%, O 29%"}, {"frequency_cm-1": 137, "symmetry": "A2u (∥ c)", "relative_intensity": 10, "raman_active": false, "kinetic_energy": "Ba 48%, O 26%, Nb 19%"}, {"frequency_cm-1": 155, "symmetry": "Eu (⊥ c)", "relative_intensity": 20, "raman_active": false, "kinetic_energy": "O 85%"}, {"frequency_cm-1": 169, "symmetry": "A1u", "relative_intensity": null, "raman_active": false, "kinetic_energy": "O 100%"}, {"frequency_cm-1": 169, "symmetry": "Eg", "relative_intensity": null, "raman_active": true, "kinetic_energy": "O 72%, Nb 23%"}, {"frequency_cm-1": 176, "symmetry": "A2g", "relative_intensity": null, "raman_active": false, "kinetic_energy": "O 100%"}, {"frequency_cm-1": 192, "symmetry": "A2u (∥ c)", "relative_intensity": 26, "raman_active": false, "kinetic_energy": "Co 76%, O 22%"}, {"frequency_cm-1": 197, "symmetry": "Eu (⊥ c)", "relative_intensity": 100, "raman_active": false, "kinetic_energy": "O 69%, Nb 24%"}, {"frequency_cm-1": 230, "symmetry": "Eu (⊥ c)", "relative_intensity": 0, "raman_active": false, "kinetic_energy": "Co 62%, Nb 21%, O 15%"}, {"frequency_cm-1": 262, "symmetry": "A1u", "relative_intensity": null, "raman_active": false, "kinetic_energy": "O 100%"}, {"frequency_cm-1": 263, "symmetry": "Eu (⊥ c)", "relative_intensity": 21, "raman_active": false, "kinetic_energy": "O 91%"}, {"frequency_cm-1": 266, "symmetry": "A1g", "relative_intensity": null, "raman_active": true, "kinetic_energy": "Nb 74%, O 21%"}, {"frequency_cm-1": 290, "symmetry": "Eg", "relative_intensity": null, "raman_active": true, "kinetic_energy": "Nb 51%, O 48%"}, {"frequency_cm-1": 302, "symmetry": "A2u (∥ c)", "relative_intensity": 36, "raman_active": false, "kinetic_energy": "Nb 49%, O 40%"}, {"frequency_cm-1": 376, "symmetry": "Eg", "relative_intensity": null, "raman_active": true, "kinetic_energy": "O 89%"}, {"frequency_cm-1": 401, "symmetry": "Eu (⊥ c)", "relative_intensity": 0, "raman_active": false, "kinetic_energy": "O 100%"}, {"frequency_cm-1": 423, "symmetry": "A2u (∥ c)", "relative_intensity": 0, "raman_active": false, "kinetic_energy": "O 98%"}, {"frequency_cm-1": 428, "symmetry": "A1g", "relative_intensity": null, "raman_active": true, "kinetic_energy": "O 84%"}, {"frequency_cm-1": 484, "symmetry": "Eu (⊥ c)", "relative_intensity": 17, "raman_active": false, "kinetic_energy": "O 99%", "motion": "stretches Nb–O"}, {"frequency_cm-1": 536, "symmetry": "Eg", "relative_intensity": null, "raman_active": true, "kinetic_energy": "O 89%", "motion": "stretches Nb–O"}, {"frequency_cm-1": 538, "symmetry": "A2u (∥ c)", "relative_intensity": 33, "raman_active": false, "kinetic_energy": "O 95%", "motion": "stretches Nb–O"}, {"frequency_cm-1": 595, "symmetry": "Eu (⊥ c)", "relative_intensity": 46, "raman_active": false, "kinetic_energy": "O 93%", "motion": "stretches Nb–O"}, {"frequency_cm-1": 780, "symmetry": "A1g", "relative_intensity": null, "raman_active": true, "kinetic_energy": "O 94%", "motion": "stretches Nb–O"}, {"frequency_cm-1": 785, "symmetry": "A2u (∥ c)", "relative_intensity": 0, "raman_active": false, "kinetic_energy": "O 100%", "motion": "stretches Nb–O"}]}, "ground_state": {"method": "r²SCAN+U", "program": "dft", "energy_above_hull_meV_per_atom": 0, "magnetic_order": "antiferromagnetic"}, "notes_on_the_results": {"notes": ["The field's k-mesh was a little too coarse. So HSE06's response is corrected by half of the change that PBEsol+U shows from that mesh to a converged one, since HSE06's electronic permittivity changed by about that share in our tests. Uncorrected, the mean electronic permittivity is 4.55. In our tests HSE06's electronic permittivity was 5% below the measured one in MnO, and 7 to 25% below PBEsol+U's in four oxides.", "The Born charges, as means over directions and each element's atoms, are 2.78 for Ba, 2.77 for Co, 6.93 for Nb and −2.78 for O."]}, "run_times": {"this_property": ["r²SCAN+U finite-difference Γ-point phonons with their ground state (30 atoms, 45 k-points, spin-polarised): 99 min on 16 vCPUs (AMD EPYC).", "r²SCAN+U single point with Berry-phase polarisation, 28 runs (30 atoms, 5×5×5 k-mesh, spin-polarised): 3.0 to 8.3 min each on 16 vCPUs, summing to 2.7 h.", "HSE06 single point (30 atoms, 12 k-points, spin-polarised): 6.4 min on 16 vCPUs (Intel Xeon).", "HSE06 DFPT permittivity and Born charges with their ground state (30 atoms, 12 k-points, spin-polarised): 20 min on 32 vCPUs (AMD EPYC).", "PBEsol+U single point, 2 runs (30 atoms, 24 k-points, spin-polarised): 20 to 30 s each on 4 vCPUs.", "PBEsol+U single point, 2 runs (30 atoms, spin-polarised): 45 s (108 k-points) and 76 s (24 k-points) on 16 vCPUs.", "PBEsol+U search for the lowest filling of the orbitals (30 atoms, 9 k-points, spin-polarised, light settings): 75 s on 4 vCPUs (AMD EPYC).", "PBEsol+U single point with band energies, 2 runs (30 atoms, 108 k-points, spin-polarised): 45 s (bands at 27 k-points) and 63 s (bands at 75 k-points) on 16 vCPUs (AMD EPYC).", "PBEsol+U DFPT permittivity and Born charges with their ground state, 2 runs (30 atoms, spin-polarised): 1.9 min (12 k-points) and 11 min (45 k-points, 96-point k-mesh for the field's response in a reduced basis) on 16 vCPUs.", "Together these used 87 vCPU-hours."]}}